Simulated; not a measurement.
{"formula": "Cu2SiP2", "space_group": "I-42d", "property": "relaxed structure and formation energy", "method": {"name": "r²SCAN", "program": "dft", "known_error": "On compounds other than oxides and halides in our tests, it missed measured formation enthalpies by 0.06 eV per atom and volumes by 1.6% on average. Its competing phases and elements may have used any of our builds. Put on one zero, their energies agreed within 0.13 meV per atom in nine of ten, but about one magnetic run in fifty ended in another state."}, "notes": ["A learned potential took the relaxation's first steps, and DFT finished it. No distortion of lower symmetry was looked for, except any that an order of spins or orbitals brings, so the crystal may be unstable against one.", "The hull is built from a list of measured and predicted phases of these elements, in the same method. Most of those were relaxed by a learned potential and then loosely by DFT, which in a few left the potential's cell as it was.", "In our tests the cohesive energies of 22 transition metals missed by 0.4 eV per atom on average, and a compound carries its elements' errors in proportion.", "The states at the Fermi level are averaged over about 0.1 eV.", "The formation energy is relative to fcc Cu, diamond Si and black P (measured enthalpies usually start from red P or else from white P, which lies higher).", "Our list of phases has no other structure of this formula, so none was compared."], "structure": {"cell": {"a": 6.304, "c": 7.877}, "sites": [["Cu", "8d", 0.4403, 0.25, 0.125], ["Si", "4a", 0, 0, 0], ["P", "8d", 0.8022, 0.25, 0.125]], "relaxed_in": "r²SCAN", "before_relaxation": {"source": "a guess, made by putting other elements into another crystal's structure, and relaxing or resizing it with learned potentials", "space_group": "I-42d", "cell": {"a": 6.28, "c": 7.922}, "sites": [["Cu", "8d", 0.4377, 0.25, 0.125], ["Si", "4a", 0, 0, 0], ["P", "8d", 0.7997, 0.25, 0.125]]}}, "values": {"formation_energy_eV_per_atom": -0.14, "energy_above_hull_meV_per_atom": 64, "cohesive_energy_eV_per_atom": 3.99, "band_gap_eV": 0.0, "states_at_fermi_level_per_eV_per_atom": 0.03, "unenhanced_sommerfeld_coefficient_mJ_per_K2_per_mol_of_atoms": 0.07, "density_g_per_cm3": 4.61, "volume_Å3_per_atom": 15.65, "magnetic_order": "none", "dimensions_of_bonding": 3, "is_polar": false, "nearest_neighbours_Å": {"Si–P": 2.24, "Cu–P": 2.28}, "neighbours": {"Cu": "3 P (1 at 2.28 and 2 at 2.33 Å) [CuP₃ trigonal plane]", "Si": "4 P at 2.24 Å [SiP₄, with angles of 101 and 128°]", "P": "2 Si at 2.24 Å and 3 Cu (1 at 2.28 and 2 at 2.33 Å)"}, "shortest_distances_of_other_pairs_Å": {"Cu–Cu": 3.02, "Cu–Si": 3.34, "Si–Si": 3.72}, "lowest_mixture_of_other_formulas": [{"formula": "CuSi2P3", "space_group": "Cc", "share_of_atoms": 0.554, "formation_energy_eV_per_atom": -0.275, "structure_is_from": "Alexandria"}, {"formula": "Cu2P", "space_group": "Fm-3m", "share_of_atoms": 0.369, "formation_energy_eV_per_atom": -0.123, "structure_is_from": "Alexandria"}, {"formula": "Cu4Si", "space_group": "P2_13", "share_of_atoms": 0.077, "formation_energy_eV_per_atom": -0.081, "structure_is_from": "our own calculations"}], "energy_above_that_mixture_meV_per_atom": 64}, "notes_on_the_results": {"notes": ["Through its 3 P, Cu shares corners with 6 Cu (Cu–P–Cu 82 to 164°) and 6 Si. Through its 4 P, Si shares corners with 12 Cu and 4 Si (Si–P–Si 112°).", "The relaxed crystal is itself among the listed phases, one built by analogy with a form of Ag₂SiP₂.", "No lower state came from starting with parallel spins.", "It has no gap, as the valence and conduction bands overlap, by at least 0.30 eV."]}, "run_times": {"relaxation_and_ground_state": ["The learned potential PET-MAD, first guess at the structure, which DFT may not use (10 atoms): 14 s on 4 vCPUs (Intel Xeon).", "r²SCAN single point, 6 runs (10 atoms): from 13 s (75 k-points, spin-polarised) to 33 s (576 k-points) on 4 vCPUs (Intel Xeon), summing to 1.8 min.", "r²SCAN relaxation (10 atoms, 5×5×5 k-mesh, 5 steps): 15 s on 4 vCPUs (Intel Xeon).", "r²SCAN single point with band energies, 2 runs (10 atoms, 7×7×7 k-mesh): 11 s (bands at 426 k-points) and 14 s (bands at 145 k-points) on 16 vCPUs.", "r²SCAN single point with band energies, 2 runs (10 atoms, 7×7×7 k-mesh): 23 s (bands at 24 k-points) and 25 s (bands at 35 k-points) on 4 vCPUs (Intel Xeon).", "Together these used 19 vCPU-minutes."]}}